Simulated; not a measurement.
{"series": "on α-cristobalite SiO₂(101) with 4.9 single silanols per nm²: first MCl₃ binds at O–H and loses Cl as HCl; and in this step H₂O replaces the grafted group's Cl with OH, releasing HCl", "what_changes": "the central atom M", "about": "These values are gathered from the members' own records, and the series may have further members that aren't given here. A pair of members is compared in the methods that have both. The methods disagree on it if two put it in opposite orders, each by more than any stated margin, and it's otherwise too close to tell if one is within that margin. Signs are counted likewise. A percentage is null where the mean size is within the margin. Agreement between methods doesn't show that they're right.", "quantities": [{"quantity": "the barrier from the lowest earlier minimum on the surface to the saddle, in eV", "methods_and_checks": [{"for": ["Al"], "about": "Plane-wave PAW DFT on slabs in the DFT code, with no zero-point terms. A learned potential proposed the structures, r²SCAN+rVV10 converged them, and any other method is a single point on those. This sort of step missed our check against measurements. Against 4 measured apparent activation energies, of silanes with silica's OH and of water with Al–CH₃, with zero-point terms added, r²SCAN+rVV10 was off by 0.27 eV on average (31% of their mean size), and too low in 2. On the same structures the error was 0.26 eV (30%) in HSE06-D3(BJ), 0.28 eV (33%) in rev-vdW-DF2, 0.48 eV (56%) in RPBE. Of 5 differences over 0.3 eV between those cases, r²SCAN+rVV10 had the right sign in 3, and was off by 0.45 eV (55%) on average. One reference was measured in supercritical CO₂, and one is our slope through two measured rates. No barrier of a metal precursor, or on a nitride, was checked. As a rough test of energies, one molecule's ligand exchanges in r²SCAN+rVV10 released this share of a whole cycle's measured heat, which includes the film's condensation: 72% for Al₂O₃. RPBE has no dispersion term, so can put a state that dispersion binds, as it does a large adsorbed molecule, far too high. The methods' agreement is therefore also counted without it."}, {"for": ["B", "Sb"], "about": "Plane-wave PAW DFT on slabs in the DFT code, with no zero-point terms. A learned potential proposed the structures, r²SCAN+rVV10 converged them, and any other method is a single point on those. This sort of step missed our check against measurements. Against 4 measured apparent activation energies, of silanes with silica's OH and of water with Al–CH₃, with zero-point terms added, r²SCAN+rVV10 was off by 0.27 eV on average (31% of their mean size), and too low in 2. On the same structures the error was 0.26 eV (30%) in HSE06-D3(BJ), 0.28 eV (33%) in rev-vdW-DF2, 0.48 eV (56%) in RPBE. Of 5 differences over 0.3 eV between those cases, r²SCAN+rVV10 had the right sign in 3, and was off by 0.45 eV (55%) on average. One reference was measured in supercritical CO₂, and one is our slope through two measured rates. No barrier of a metal precursor, or on a nitride, was checked. As a rough test of energies, one molecule's ligand exchanges in r²SCAN+rVV10 released this share of a whole cycle's measured heat, which includes the film's condensation: 72% for Al₂O₃. RPBE has no dispersion term, so can put a state that dispersion binds, as it does a large adsorbed molecule, far too high. The methods' agreement is therefore also counted without it. A value “on a cluster” is a hybrid's on the slab, corrected to the named method on a cluster that is cut from it, and so isn't independent of that hybrid's."}], "members": [{"member": "Al", "note": "Its own record lists a doubt.", "r²SCAN+rVV10": 1.11, "HSE06-D3(BJ)": 1.16, "rev-vdW-DF2": 1.11, "RPBE": 1.26, "ωB97M-V": 1.1}, {"member": "B", "r²SCAN+rVV10": 0.4, "CCSD(T) on a cluster": 0.62, "HSE06-D3(BJ)": 0.48, "rev-vdW-DF2": 0.37, "RPBE": 0.44, "ωB97M-V": 0.57}, {"member": "Sb", "note": "Only a part of the step has a saddle."}], "agreement": {"margin": 0.03, "all methods but RPBE and CCSD(T) on a cluster": {"on_each_member's_sign": {"agree": 2, "disagree": 0}, "on_each_pair's_order": {"agree": 1, "disagree": 0}}, "all methods": {"on_each_member's_sign": {"agree": 2, "disagree": 0}, "on_each_pair's_order": {"agree": 1, "disagree": 0}}, "HSE06-D3(BJ) against r²SCAN+rVV10": {"on_each_member's_sign": {"agree": 2, "disagree": 0}, "on_each_pair's_order": {"agree": 1, "disagree": 0}, "mean_difference": 0.065, "mean_absolute_difference_as_percent_of_the_mean_size": 8.6, "mean_absolute_difference_in_changes_between_members_as_percent_of_their_mean_size": 4.2}, "rev-vdW-DF2 against r²SCAN+rVV10": {"on_each_member's_sign": {"agree": 2, "disagree": 0}, "on_each_pair's_order": {"agree": 1, "disagree": 0}, "mean_difference": -0.015, "mean_absolute_difference_as_percent_of_the_mean_size": 2.0, "mean_absolute_difference_in_changes_between_members_as_percent_of_their_mean_size": 4.2}, "ωB97M-V against r²SCAN+rVV10": {"on_each_member's_sign": {"agree": 2, "disagree": 0}, "on_each_pair's_order": {"agree": 1, "disagree": 0}, "mean_difference": 0.08, "mean_absolute_difference_as_percent_of_the_mean_size": 11.9, "mean_absolute_difference_in_changes_between_members_as_percent_of_their_mean_size": 25.4}, "RPBE against r²SCAN+rVV10": {"on_each_member's_sign": {"agree": 2, "disagree": 0}, "on_each_pair's_order": {"agree": 1, "disagree": 0}, "mean_difference": 0.095, "mean_absolute_difference_as_percent_of_the_mean_size": 12.6, "mean_absolute_difference_in_changes_between_members_as_percent_of_their_mean_size": 15.5}}}, {"quantity": "the largest rise on the whole way from the reactants to the products, any desorption included, in eV", "methods_and_checks": [{"for": ["Al"], "about": "Plane-wave PAW DFT on slabs in the DFT code, with no zero-point terms. A learned potential proposed the structures, r²SCAN+rVV10 converged them, and any other method is a single point on those. This sort of step missed our check against measurements. Against 4 measured apparent activation energies, of silanes with silica's OH and of water with Al–CH₃, with zero-point terms added, r²SCAN+rVV10 was off by 0.27 eV on average (31% of their mean size), and too low in 2. On the same structures the error was 0.26 eV (30%) in HSE06-D3(BJ), 0.28 eV (33%) in rev-vdW-DF2, 0.48 eV (56%) in RPBE. Of 5 differences over 0.3 eV between those cases, r²SCAN+rVV10 had the right sign in 3, and was off by 0.45 eV (55%) on average. One reference was measured in supercritical CO₂, and one is our slope through two measured rates. No barrier of a metal precursor, or on a nitride, was checked. As a rough test of energies, one molecule's ligand exchanges in r²SCAN+rVV10 released this share of a whole cycle's measured heat, which includes the film's condensation: 72% for Al₂O₃. RPBE has no dispersion term, so can put a state that dispersion binds, as it does a large adsorbed molecule, far too high. The methods' agreement is therefore also counted without it."}, {"for": ["B", "Sb"], "about": "Plane-wave PAW DFT on slabs in the DFT code, with no zero-point terms. A learned potential proposed the structures, r²SCAN+rVV10 converged them, and any other method is a single point on those. This sort of step missed our check against measurements. Against 4 measured apparent activation energies, of silanes with silica's OH and of water with Al–CH₃, with zero-point terms added, r²SCAN+rVV10 was off by 0.27 eV on average (31% of their mean size), and too low in 2. On the same structures the error was 0.26 eV (30%) in HSE06-D3(BJ), 0.28 eV (33%) in rev-vdW-DF2, 0.48 eV (56%) in RPBE. Of 5 differences over 0.3 eV between those cases, r²SCAN+rVV10 had the right sign in 3, and was off by 0.45 eV (55%) on average. One reference was measured in supercritical CO₂, and one is our slope through two measured rates. No barrier of a metal precursor, or on a nitride, was checked. As a rough test of energies, one molecule's ligand exchanges in r²SCAN+rVV10 released this share of a whole cycle's measured heat, which includes the film's condensation: 72% for Al₂O₃. RPBE has no dispersion term, so can put a state that dispersion binds, as it does a large adsorbed molecule, far too high. The methods' agreement is therefore also counted without it. A value “on a cluster” is a hybrid's on the slab, corrected to the named method on a cluster that is cut from it, and so isn't independent of that hybrid's."}], "members": [{"member": "Al", "note": "Its own record lists a doubt.", "r²SCAN+rVV10": 1.23, "HSE06-D3(BJ)": 1.25, "rev-vdW-DF2": 1.14, "RPBE": 1.26, "ωB97M-V": 1.11}, {"member": "B", "r²SCAN+rVV10": 0.46, "CCSD(T) on a cluster": 0.62, "HSE06-D3(BJ)": 0.49, "rev-vdW-DF2": 0.4, "RPBE": 0.44, "ωB97M-V": 0.57}, {"member": "Sb", "note": "Its own record lists a doubt.", "r²SCAN+rVV10": 1.21, "CCSD(T) on a cluster": 1.13, "HSE06-D3(BJ)": 1.27, "rev-vdW-DF2": 1.17, "RPBE": 0.83, "ωB97M-V": 1.15}], "agreement": {"margin": 0.03, "all methods but RPBE and CCSD(T) on a cluster": {"on_each_member's_sign": {"agree": 3, "disagree": 0}, "on_each_pair's_order": {"agree": 2, "disagree": 0, "too_close_to_tell": 1}}, "all methods": {"on_each_member's_sign": {"agree": 3, "disagree": 0}, "on_each_pair's_order": {"agree": 2, "disagree": 1}}, "HSE06-D3(BJ) against r²SCAN+rVV10": {"on_each_member's_sign": {"agree": 3, "disagree": 0}, "on_each_pair's_order": {"agree": 2, "disagree": 0, "too_close_to_tell": 1}, "mean_difference": 0.0367, "mean_absolute_difference_as_percent_of_the_mean_size": 3.8, "mean_absolute_difference_in_changes_between_members_as_percent_of_their_mean_size": 5.2}, "rev-vdW-DF2 against r²SCAN+rVV10": {"on_each_member's_sign": {"agree": 3, "disagree": 0}, "on_each_pair's_order": {"agree": 2, "disagree": 0, "too_close_to_tell": 1}, "mean_difference": -0.0633, "mean_absolute_difference_as_percent_of_the_mean_size": 6.6, "mean_absolute_difference_in_changes_between_members_as_percent_of_their_mean_size": 6.5}, "ωB97M-V against r²SCAN+rVV10": {"on_each_member's_sign": {"agree": 3, "disagree": 0}, "on_each_pair's_order": {"agree": 2, "disagree": 0, "too_close_to_tell": 1}, "mean_difference": -0.0233, "mean_absolute_difference_as_percent_of_the_mean_size": 10.0, "mean_absolute_difference_in_changes_between_members_as_percent_of_their_mean_size": 29.9}, "RPBE against r²SCAN+rVV10": {"on_each_member's_sign": {"agree": 3, "disagree": 0}, "on_each_pair's_order": {"agree": 2, "disagree": 0, "too_close_to_tell": 1}, "mean_difference": -0.123, "mean_absolute_difference_as_percent_of_the_mean_size": 14.8, "mean_absolute_difference_in_changes_between_members_as_percent_of_their_mean_size": 53.2}, "CCSD(T) on a cluster against r²SCAN+rVV10": {"on_each_member's_sign": {"agree": 2, "disagree": 0}, "on_each_pair's_order": {"agree": 1, "disagree": 0}, "mean_difference": 0.04, "mean_absolute_difference_as_percent_of_the_mean_size": 14.4, "mean_absolute_difference_in_changes_between_members_as_percent_of_their_mean_size": 32.0}}}, {"quantity": "the saddle's energy from the gas, in eV", "methods_and_checks": [{"for": ["Al"], "about": "Plane-wave PAW DFT on slabs in the DFT code, with no zero-point terms. A learned potential proposed the structures, r²SCAN+rVV10 converged them, and any other method is a single point on those. This sort of step missed our check against measurements. Against 4 measured apparent activation energies, of silanes with silica's OH and of water with Al–CH₃, with zero-point terms added, r²SCAN+rVV10 was off by 0.27 eV on average (31% of their mean size), and too low in 2. On the same structures the error was 0.26 eV (30%) in HSE06-D3(BJ), 0.28 eV (33%) in rev-vdW-DF2, 0.48 eV (56%) in RPBE. Of 5 differences over 0.3 eV between those cases, r²SCAN+rVV10 had the right sign in 3, and was off by 0.45 eV (55%) on average. One reference was measured in supercritical CO₂, and one is our slope through two measured rates. No barrier of a metal precursor, or on a nitride, was checked. As a rough test of energies, one molecule's ligand exchanges in r²SCAN+rVV10 released this share of a whole cycle's measured heat, which includes the film's condensation: 72% for Al₂O₃. RPBE has no dispersion term, so can put a state that dispersion binds, as it does a large adsorbed molecule, far too high. The methods' agreement is therefore also counted without it."}, {"for": ["B", "Sb"], "about": "Plane-wave PAW DFT on slabs in the DFT code, with no zero-point terms. A learned potential proposed the structures, r²SCAN+rVV10 converged them, and any other method is a single point on those. This sort of step missed our check against measurements. Against 4 measured apparent activation energies, of silanes with silica's OH and of water with Al–CH₃, with zero-point terms added, r²SCAN+rVV10 was off by 0.27 eV on average (31% of their mean size), and too low in 2. On the same structures the error was 0.26 eV (30%) in HSE06-D3(BJ), 0.28 eV (33%) in rev-vdW-DF2, 0.48 eV (56%) in RPBE. Of 5 differences over 0.3 eV between those cases, r²SCAN+rVV10 had the right sign in 3, and was off by 0.45 eV (55%) on average. One reference was measured in supercritical CO₂, and one is our slope through two measured rates. No barrier of a metal precursor, or on a nitride, was checked. As a rough test of energies, one molecule's ligand exchanges in r²SCAN+rVV10 released this share of a whole cycle's measured heat, which includes the film's condensation: 72% for Al₂O₃. RPBE has no dispersion term, so can put a state that dispersion binds, as it does a large adsorbed molecule, far too high. The methods' agreement is therefore also counted without it. A value “on a cluster” is a hybrid's on the slab, corrected to the named method on a cluster that is cut from it, and so isn't independent of that hybrid's."}], "members": [{"member": "Al", "note": "Its own record lists a doubt.", "r²SCAN+rVV10": 0.1, "HSE06-D3(BJ)": 0.21, "rev-vdW-DF2": 0.16, "RPBE": 0.66, "ωB97M-V": 0.21}, {"member": "B", "r²SCAN+rVV10": -0.56, "CCSD(T) on a cluster": -0.27, "HSE06-D3(BJ)": -0.46, "rev-vdW-DF2": -0.48, "RPBE": 0.04, "ωB97M-V": -0.34}, {"member": "Sb", "note": "Only a part of the step has a saddle."}], "agreement": {"margin": 0.03, "all methods but RPBE and CCSD(T) on a cluster": {"on_each_member's_sign": {"agree": 2, "disagree": 0}, "on_each_pair's_order": {"agree": 1, "disagree": 0}}, "all methods": {"on_each_member's_sign": {"agree": 1, "disagree": 1}, "on_each_pair's_order": {"agree": 1, "disagree": 0}}, "HSE06-D3(BJ) against r²SCAN+rVV10": {"on_each_member's_sign": {"agree": 2, "disagree": 0}, "on_each_pair's_order": {"agree": 1, "disagree": 0}, "mean_difference": 0.105, "mean_absolute_difference_as_percent_of_the_mean_size": 31.8, "mean_absolute_difference_in_changes_between_members_as_percent_of_their_mean_size": 1.5}, "rev-vdW-DF2 against r²SCAN+rVV10": {"on_each_member's_sign": {"agree": 2, "disagree": 0}, "on_each_pair's_order": {"agree": 1, "disagree": 0}, "mean_difference": 0.07, "mean_absolute_difference_as_percent_of_the_mean_size": 21.2, "mean_absolute_difference_in_changes_between_members_as_percent_of_their_mean_size": 3.0}, "ωB97M-V against r²SCAN+rVV10": {"on_each_member's_sign": {"agree": 2, "disagree": 0}, "on_each_pair's_order": {"agree": 1, "disagree": 0}, "mean_difference": 0.165, "mean_absolute_difference_as_percent_of_the_mean_size": 50.0, "mean_absolute_difference_in_changes_between_members_as_percent_of_their_mean_size": 16.7}, "RPBE against r²SCAN+rVV10": {"on_each_member's_sign": {"agree": 1, "disagree": 1}, "on_each_pair's_order": {"agree": 1, "disagree": 0}, "mean_difference": 0.58, "mean_absolute_difference_as_percent_of_the_mean_size": 175.8, "mean_absolute_difference_in_changes_between_members_as_percent_of_their_mean_size": 6.1}}}, {"quantity": "the adsorption energy, in eV", "methods_and_checks": [{"for": ["Al"], "about": "Plane-wave PAW DFT on slabs in the DFT code, with no zero-point terms. A learned potential proposed the structures, r²SCAN+rVV10 converged them, and any other method is a single point on those. This sort of step missed our check against measurements. Against 4 measured apparent activation energies, of silanes with silica's OH and of water with Al–CH₃, with zero-point terms added, r²SCAN+rVV10 was off by 0.27 eV on average (31% of their mean size), and too low in 2. On the same structures the error was 0.26 eV (30%) in HSE06-D3(BJ), 0.28 eV (33%) in rev-vdW-DF2, 0.48 eV (56%) in RPBE. Of 5 differences over 0.3 eV between those cases, r²SCAN+rVV10 had the right sign in 3, and was off by 0.45 eV (55%) on average. One reference was measured in supercritical CO₂, and one is our slope through two measured rates. No barrier of a metal precursor, or on a nitride, was checked. As a rough test of energies, one molecule's ligand exchanges in r²SCAN+rVV10 released this share of a whole cycle's measured heat, which includes the film's condensation: 72% for Al₂O₃. RPBE has no dispersion term, so can put a state that dispersion binds, as it does a large adsorbed molecule, far too high. The methods' agreement is therefore also counted without it."}, {"for": ["B", "Sb"], "about": "Plane-wave PAW DFT on slabs in the DFT code, with no zero-point terms. A learned potential proposed the structures, r²SCAN+rVV10 converged them, and any other method is a single point on those. This sort of step missed our check against measurements. Against 4 measured apparent activation energies, of silanes with silica's OH and of water with Al–CH₃, with zero-point terms added, r²SCAN+rVV10 was off by 0.27 eV on average (31% of their mean size), and too low in 2. On the same structures the error was 0.26 eV (30%) in HSE06-D3(BJ), 0.28 eV (33%) in rev-vdW-DF2, 0.48 eV (56%) in RPBE. Of 5 differences over 0.3 eV between those cases, r²SCAN+rVV10 had the right sign in 3, and was off by 0.45 eV (55%) on average. One reference was measured in supercritical CO₂, and one is our slope through two measured rates. No barrier of a metal precursor, or on a nitride, was checked. As a rough test of energies, one molecule's ligand exchanges in r²SCAN+rVV10 released this share of a whole cycle's measured heat, which includes the film's condensation: 72% for Al₂O₃. RPBE has no dispersion term, so can put a state that dispersion binds, as it does a large adsorbed molecule, far too high. The methods' agreement is therefore also counted without it. A value “on a cluster” is a hybrid's on the slab, corrected to the named method on a cluster that is cut from it, and so isn't independent of that hybrid's."}], "members": [{"member": "Al", "note": "Its own record lists a doubt.", "r²SCAN+rVV10": -1.01, "HSE06-D3(BJ)": -0.96, "rev-vdW-DF2": -0.95, "RPBE": -0.59, "ωB97M-V": -0.89}, {"member": "B", "r²SCAN+rVV10": -0.96, "CCSD(T) on a cluster": -0.89, "HSE06-D3(BJ)": -0.94, "rev-vdW-DF2": -0.85, "RPBE": -0.4, "ωB97M-V": -0.91}, {"member": "Sb", "note": "Its own record lists a doubt.", "r²SCAN+rVV10": -0.78, "CCSD(T) on a cluster": -0.7, "HSE06-D3(BJ)": -0.76, "rev-vdW-DF2": -0.74, "RPBE": -0.38, "ωB97M-V": -0.71}], "agreement": {"margin": 0.03, "all methods but RPBE and CCSD(T) on a cluster": {"on_each_member's_sign": {"agree": 3, "disagree": 0}, "on_each_pair's_order": {"agree": 2, "disagree": 0, "too_close_to_tell": 1}}, "all methods": {"on_each_member's_sign": {"agree": 3, "disagree": 0}, "on_each_pair's_order": {"agree": 1, "disagree": 0, "too_close_to_tell": 2}}, "HSE06-D3(BJ) against r²SCAN+rVV10": {"on_each_member's_sign": {"agree": 3, "disagree": 0}, "on_each_pair's_order": {"agree": 2, "disagree": 0, "too_close_to_tell": 1}, "mean_difference": 0.03, "mean_absolute_difference_as_percent_of_the_mean_size": 3.3, "mean_absolute_difference_in_changes_between_members_as_percent_of_their_mean_size": 13.0}, "rev-vdW-DF2 against r²SCAN+rVV10": {"on_each_member's_sign": {"agree": 3, "disagree": 0}, "on_each_pair's_order": {"agree": 3, "disagree": 0}, "mean_difference": 0.07, "mean_absolute_difference_as_percent_of_the_mean_size": 7.6, "mean_absolute_difference_in_changes_between_members_as_percent_of_their_mean_size": 30.4}, "ωB97M-V against r²SCAN+rVV10": {"on_each_member's_sign": {"agree": 3, "disagree": 0}, "on_each_pair's_order": {"agree": 2, "disagree": 0, "too_close_to_tell": 1}, "mean_difference": 0.08, "mean_absolute_difference_as_percent_of_the_mean_size": 8.7, "mean_absolute_difference_in_changes_between_members_as_percent_of_their_mean_size": 30.4}, "RPBE against r²SCAN+rVV10": {"on_each_member's_sign": {"agree": 3, "disagree": 0}, "on_each_pair's_order": {"agree": 2, "disagree": 0, "too_close_to_tell": 1}, "mean_difference": 0.46, "mean_absolute_difference_as_percent_of_the_mean_size": 50.2, "mean_absolute_difference_in_changes_between_members_as_percent_of_their_mean_size": 69.6}, "CCSD(T) on a cluster against r²SCAN+rVV10": {"on_each_member's_sign": {"agree": 2, "disagree": 0}, "on_each_pair's_order": {"agree": 1, "disagree": 0}, "mean_difference": 0.075, "mean_absolute_difference_as_percent_of_the_mean_size": 8.6, "mean_absolute_difference_in_changes_between_members_as_percent_of_their_mean_size": 5.6}}}, {"quantity": "the reaction energy, in eV", "methods_and_checks": [{"for": ["Al"], "about": "Plane-wave PAW DFT on slabs in the DFT code, with no zero-point terms. A learned potential proposed the structures, r²SCAN+rVV10 converged them, and any other method is a single point on those. This sort of step missed our check against measurements. Against 4 measured apparent activation energies, of silanes with silica's OH and of water with Al–CH₃, with zero-point terms added, r²SCAN+rVV10 was off by 0.27 eV on average (31% of their mean size), and too low in 2. On the same structures the error was 0.26 eV (30%) in HSE06-D3(BJ), 0.28 eV (33%) in rev-vdW-DF2, 0.48 eV (56%) in RPBE. Of 5 differences over 0.3 eV between those cases, r²SCAN+rVV10 had the right sign in 3, and was off by 0.45 eV (55%) on average. One reference was measured in supercritical CO₂, and one is our slope through two measured rates. No barrier of a metal precursor, or on a nitride, was checked. As a rough test of energies, one molecule's ligand exchanges in r²SCAN+rVV10 released this share of a whole cycle's measured heat, which includes the film's condensation: 72% for Al₂O₃. RPBE has no dispersion term, so can put a state that dispersion binds, as it does a large adsorbed molecule, far too high. The methods' agreement is therefore also counted without it."}, {"for": ["B", "Sb"], "about": "Plane-wave PAW DFT on slabs in the DFT code, with no zero-point terms. A learned potential proposed the structures, r²SCAN+rVV10 converged them, and any other method is a single point on those. This sort of step missed our check against measurements. Against 4 measured apparent activation energies, of silanes with silica's OH and of water with Al–CH₃, with zero-point terms added, r²SCAN+rVV10 was off by 0.27 eV on average (31% of their mean size), and too low in 2. On the same structures the error was 0.26 eV (30%) in HSE06-D3(BJ), 0.28 eV (33%) in rev-vdW-DF2, 0.48 eV (56%) in RPBE. Of 5 differences over 0.3 eV between those cases, r²SCAN+rVV10 had the right sign in 3, and was off by 0.45 eV (55%) on average. One reference was measured in supercritical CO₂, and one is our slope through two measured rates. No barrier of a metal precursor, or on a nitride, was checked. As a rough test of energies, one molecule's ligand exchanges in r²SCAN+rVV10 released this share of a whole cycle's measured heat, which includes the film's condensation: 72% for Al₂O₃. RPBE has no dispersion term, so can put a state that dispersion binds, as it does a large adsorbed molecule, far too high. The methods' agreement is therefore also counted without it. A value “on a cluster” is a hybrid's on the slab, corrected to the named method on a cluster that is cut from it, and so isn't independent of that hybrid's."}], "members": [{"member": "Al", "note": "Its own record lists a doubt.", "r²SCAN+rVV10": 0.12, "HSE06-D3(BJ)": 0.19, "rev-vdW-DF2": 0.1, "RPBE": 0.1, "ωB97M-V": 0.13}, {"member": "B", "r²SCAN+rVV10": -0.66, "HSE06-D3(BJ)": -0.62, "rev-vdW-DF2": -0.61, "RPBE": -0.53, "ωB97M-V": -0.66}, {"member": "Sb", "note": "Its own record lists a doubt.", "r²SCAN+rVV10": 0.31, "HSE06-D3(BJ)": 0.4, "rev-vdW-DF2": 0.33, "RPBE": 0.33, "ωB97M-V": 0.34}], "agreement": {"margin": 0.03, "all methods but RPBE": {"on_each_member's_sign": {"agree": 3, "disagree": 0}, "on_each_pair's_order": {"agree": 3, "disagree": 0}}, "all methods": {"on_each_member's_sign": {"agree": 3, "disagree": 0}, "on_each_pair's_order": {"agree": 3, "disagree": 0}}, "HSE06-D3(BJ) against r²SCAN+rVV10": {"on_each_member's_sign": {"agree": 3, "disagree": 0}, "on_each_pair's_order": {"agree": 3, "disagree": 0}, "mean_difference": 0.0667, "mean_absolute_difference_as_percent_of_the_mean_size": 18.3, "mean_absolute_difference_in_changes_between_members_as_percent_of_their_mean_size": 5.2}, "rev-vdW-DF2 against r²SCAN+rVV10": {"on_each_member's_sign": {"agree": 3, "disagree": 0}, "on_each_pair's_order": {"agree": 3, "disagree": 0}, "mean_difference": 0.0167, "mean_absolute_difference_as_percent_of_the_mean_size": 8.3, "mean_absolute_difference_in_changes_between_members_as_percent_of_their_mean_size": 7.2}, "ωB97M-V against r²SCAN+rVV10": {"on_each_member's_sign": {"agree": 3, "disagree": 0}, "on_each_pair's_order": {"agree": 3, "disagree": 0}, "mean_difference": 0.0133, "mean_absolute_difference_as_percent_of_the_mean_size": 3.7, "mean_absolute_difference_in_changes_between_members_as_percent_of_their_mean_size": 3.1}, "RPBE against r²SCAN+rVV10": {"on_each_member's_sign": {"agree": 3, "disagree": 0}, "on_each_pair's_order": {"agree": 3, "disagree": 0}, "mean_difference": 0.0433, "mean_absolute_difference_as_percent_of_the_mean_size": 15.6, "mean_absolute_difference_in_changes_between_members_as_percent_of_their_mean_size": 15.5}}}]}